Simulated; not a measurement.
{"formula": "YScIr", "space_group": "Pnma", "property": "Mössbauer parameters", "of": {"nucleus": "193Ir"}, "method": {"name": "r²SCAN", "program": "dft", "known_error": "These runs use's own PAW data, which differ from the ground state's."}, "notes": ["Spin–orbit coupling is left out, which can move the gradients at and beside Ir. In our tests it moved some heavy elements' by next to nothing, and Bi's in Bi₂Se₃ by over half."], "caution": "The crystal's structure or ground state is in some doubt; see the notes after the results.", "structure": {"cell": {"a": 7.097, "b": 4.211, "c": 8.822}, "sites": [["Y", "4c", 0.0127, 0.25, 0.1732], ["Sc", "4c", 0.1414, 0.25, 0.5642], ["Ir", "4c", 0.263, 0.25, 0.8955]], "relaxed_in": "r²SCAN", "starting_structure": "a guess, made by putting other elements into another crystal's structure, and relaxing or resizing it with learned potentials"}, "values": {"sites": {"Ir": {"isomer_shift_mm_per_s": 2.52, "quadrupole_splitting_mm_per_s": -5.1, "Vzz_1e21_V_per_m2": -33.0, "asymmetry": 0.12, "Vzz_axis": "at 60° to its shortest bond (to Sc)"}}}, "ground_state": {"method": "r²SCAN", "program": "dft", "energy_above_hull_meV_per_atom": 0, "magnetic_order": "none"}, "notes_on_the_results": {"notes": ["The parameters are for atoms at rest. Velocities are for the γ ray of 73 keV. The splitting has the sign of eQVzz, for the ground level's tabulated quadrupole moment Q of +751 mb (Stone, IAEA, INDC(NDS)-0833, 2021).", "By Löwdin's projections in the DFT code, Ir's d orbitals hold 8.19 electrons, and dxy + dx²−y² − (dxz + dyz)/2 − dz² is +0.01, with z along the axis of Vzz. These counts move charge from anions to cations, so they compare only between sites with like neighbours, and to about 0.03 electron. A positive imbalance makes Vzz more positive, but uneven p orbitals, which aren't counted, often outweigh it.", "The isomer shift is against Ir metal, from the density at the nucleus by a straight line that is fitted to the measured shifts of 7 sites. So few sites make the known error itself unsure, and five of them are complex ions, which we calculated in salts of our own choice.", "The remaining notes are on the crystal's structure and ground state.", "Learned potentials relaxed some other structures of this formula and put them higher, and DFT didn't calculate them, so one may still be lower."]}, "run_times": {"this_property": ["r²SCAN single point with electric field gradients (12 atoms, 756 k-points): 45 s on 4 vCPUs (Intel Xeon).", "r²SCAN single point with electric field gradients on a coarser k-mesh as a check (12 atoms, 320 k-points): 62 s on 4 vCPUs (Intel Xeon).", "r²SCAN single point (12 atoms, 320 k-points): 50 s on 4 vCPUs (AMD EPYC).", "Together these used 10 vCPU-minutes."]}}